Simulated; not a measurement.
{"formula": "CoMnCr2O6", "space_group": "R3", "property": "band gap", "method": {"name": "HSE06, without phonons or spin–orbit coupling", "program": "dft", "known_error": "In our tests on 44 magnetic insulators of 3d metals, HSE06 missed the measured gap, mostly an edge of absorption, by 0.7 eV on average, and was usually too wide."}, "notes": ["The least direct gap is taken within one spin.", "HSE06's band edges were sought on its k-mesh, at points where the ground state's bands lie at or near their edges, and where its own levels pointed to a narrower gap. So a place that symmetry doesn't fix is usually taken from those bands, and is only rough.", "Excitations within a partly filled d shell can absorb light far below this gap.", "Coordinates of k are in the reciprocal axes of the conventional cell.", "The remaining notes are on the crystal's structure and ground state.", "r²SCAN+U can choose the wrong magnetic order, or give one to a crystal that really has none."], "values": {"band_gap_eV": 2.62, "gap_type": "indirect, but nearly direct", "valence_top_at": "near k = (0.56, −0.44, 0.67)", "conduction_bottom_at": "zone-boundary point k = (0, 0.5, 1)", "least_direct_gap_eV": 2.64, "least_direct_gap_at": "near k = (0.56, −0.44, 0.67)", "sizes_of_the_largest_moments_within_atomic_spheres_μB": {"Mn": 2.72, "Co": 2.55, "Cr": 2.47}}, "structure": {"cell": {"a": 4.991, "c": 13.526}, "sites": [["Co", "3a", 0, 0, 0], ["Mn", "3a", 0, 0, 0.486], ["Cr", "3a", 0, 0, 0.2886], ["Cr", "3a", 0, 0, 0.7948], ["O", "9b", 0.0157, 0.3003, 0.3919], ["O", "9b", 0.021, 0.6742, 0.5528]], "relaxed_in": "r²SCAN+U (U = 2.3 eV on Co, 1.7 eV on Mn and 1 eV on Cr)", "starting_structure": "a calculated one from the Alexandria database"}, "ground_state": {"method": "r²SCAN+U", "program": "dft", "energy_above_hull_meV_per_atom": 27, "band_gap_eV": 1.57, "magnetic_order": "ferrimagnetic"}, "notes_on_the_results": {"notes": ["At their nearest, the two edges' k-points lie 0.21 Å⁻¹ apart.", "Both edges belong to the majority spin."]}, "run_times": {"this_property": ["HSE06 single point with band energies (10 atoms, 81 k-points, bands at 5 k-points, spin-polarised): 33 s on 16 vCPUs (AMD EPYC)."]}}